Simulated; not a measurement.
{"formula": "Y5Ga3", "space_group": "P6_3/mcm", "property": "a calculation that gave no result", "of": {"calculation": "magnetocrystalline anisotropy", "settings": {"functional": "r2SCAN", "self-consistent": false}}, "method": {"name": "magnetocrystalline anisotropy, for the crystal as relaxed in r²SCAN", "program": "dft"}, "notes": ["The remaining notes are on the crystal's structure and ground state.", "A real form can lie above another if it is made at high pressure or temperature. DFT can also misrank two forms, as r²SCAN puts rutile above anatase, and hcp Co above bcc."], "caution": "The crystal's structure or ground state is in some doubt; see the notes after the results.", "structure": {"cell": {"a": 8.62, "c": 6.596}, "sites": [["Y", "4d", "1/3", "2/3", 0], ["Y", "6g", 0.2543, 0, 0.25], ["Ga", "6g", 0.6068, 0, 0.25]], "relaxed_in": "r²SCAN", "starting_structure": "a calculated one from the Materials Project"}, "ground_state": {"method": "r²SCAN", "program": "dft", "energy_above_hull_meV_per_atom": 30, "magnetic_order": "ferromagnetic"}, "notes_on_the_results": {"notes": ["The anisotropy is not settled, since the spins' response to spin–orbit coupling could not be solved.", "The remaining notes are on the crystal's structure and ground state.", "Another structure of this formula, a measured one (COD 1528255) in space group P4/ncc, lies 19 meV per atom below the crystal.", "DFT often gives a metal weak moments that the real one lacks, so this one's may not be real."]}, "run_times": {"this_calculation": ["r²SCAN single point with force-theorem magnetic anisotropy, stopped by an error, 2 runs (16 atoms, 150 k-points, spin-polarised): 68 s to 2.8 min each on 16 vCPUs (AMD EPYC)."]}}